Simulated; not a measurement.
{"formula": "InTeF", "space_group": "P2_1/m", "property": "band gap", "method": {"name": "HSE06, without phonons or spin–orbit coupling, but for the values that name the coupling", "program": "dft", "known_error": "In our tests on 150 semiconductors to which it gave 1 to 4 eV, HSE06 missed the measured gap by 0.3 eV on average, and was up to about 1 eV too narrow in ionic ones."}, "notes": ["HSE06's band edges were sought on its k-mesh, at points where the ground state's bands lie at or near their edges, and where its own levels pointed to a narrower gap. So a place that symmetry doesn't fix is usually taken from those bands, and is only rough.", "The change that spin–orbit coupling makes to the gap is from HSE06 made self-consistent with it.", "In our tests on 16 gaps under 4 eV, HSE06 with the coupling was 0.2 eV narrower than measured on average, and it can be 1 eV narrower in an ionic crystal.", "Coordinates of k are in the reciprocal axes of the conventional cell."], "values": {"band_gap_eV": 1.64, "gap_type": "indirect", "valence_top_at": "Γ", "conduction_bottom_at": "near k = (0.29, 0, 0.37)", "least_direct_gap_eV": 1.72, "least_direct_gap_at": "Γ", "band_gap_with_spin_orbit_eV": 1.58, "least_direct_gap_with_spin_orbit_eV": 1.65}, "structure": {"cell": {"a": 5.853, "b": 4.143, "c": 6.638, "beta": 111.78}, "sites": [["In", "2e", 0.2386, 0.25, 0.4431], ["Te", "2e", 0.6757, 0.25, 0.8186], ["F", "2e", 0.8672, 0.25, 0.3985]], "relaxed_in": "r²SCAN+rVV10", "starting_structure": "a calculated one from the Alexandria database"}, "ground_state": {"method": "r²SCAN+rVV10", "program": "dft", "energy_above_hull_meV_per_atom": 56, "band_gap_eV": 1.25, "band_gap_with_spin_orbit_eV": 1.2, "magnetic_order": "none"}, "notes_on_the_results": {"notes": ["The remaining notes are on the crystal's structure and ground state.", "The crystal's relaxation began in space group P-1 with 6 atoms in the primitive cell, and ended within 0.03 Å of the higher symmetry of space group P2_1/m."]}, "run_times": {"this_property": ["HSE06 single point with band energies, 2 runs (6 atoms): 11 s (24 k-points, bands at 1 k-point) and 27 s (96 k-points, bands at 5 k-points) on 16 vCPUs (AMD EPYC).", "HSE06+SOC single point with band energies (6 atoms, 24 k-points, bands at 1 k-point): 50 s on 16 vCPUs (AMD EPYC).", "Together these used 23 vCPU-minutes."]}}